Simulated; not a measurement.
{"formula": "NaCa3RuO6", "space_group": "R-3c", "property": "orbital make-up of the electronic states", "method": {"name": "r²SCAN, with Löwdin's projections of the states", "program": "our DFT code", "known_error": "In our tests on 61 crystals, our DFT code and VASP agreed within 0.05 eV on a centre and 1 point on a share nine times in ten, but another choice of orbitals often changes a share by 10 to 60% of itself, and typically moves a centre by 0.1 eV, or by 0.3 for an early metal's d and 0.7 for a metal's p."}, "notes": ["Our DFT code projects the states on free atoms' orbitals, made orthogonal by Löwdin's method, and our own script averages over energy, so counts and shares are approximate.", "A shell's centre is the mean energy of the middle 80% of its filled states, over all its element's atoms, and its marks are the means around their 10% and 90% points. Its count includes its share of the bonds, so a formally empty shell has one too.", "What a shell has below the lowest energy that is counted, as in the 2s bands of N, O and F, is left out, so its count can be short.", "Energies are from the valence-band top, and states are counted down to −12 eV. A shell may have gaps between its marks, so its centre is a mean and needn't be a level. Weight in a distant band can pull a mark far out, and the centre too.", "The shares of the highest filled and the lowest empty state are means over any states that are degenerate with them. Those within 0.3 eV can differ, since a flatter band nearby can outweigh that state.", "The rest of the states lies in shells that aren't named, such as most elements' outer s, or in no orbital, as between the atoms. Most metals' empty p shells aren't projected on, so their neighbours' counts and shares take in part of that weight.", "The empty d shell of Ca is projected on for the shares, and not for the counts.", "The d shell of Ca is wide enough to take in part of the neighbours' states, so its weight in the filled states can be too high.", "The remaining notes are on the crystal's structure and ground state.", "r²SCAN can choose the wrong magnetic order, or give one to a crystal that really has none."], "caution": "The crystal's structure or ground state is in some doubt; see the notes after the results.", "values": {"filled_shells": {"Ru 4d": {"electrons_per_atom": 5.6, "centre_eV": -4.12, "lower_mark_eV": -5.4, "upper_mark_eV": -0.2}, "O 2p": {"electrons_per_atom": 5.2, "centre_eV": -2.36, "lower_mark_eV": -4.8, "upper_mark_eV": -0.8}}, "shares_within_0.3_eV_of_the_valence_band_top_percent": {"O 2p": 55, "Ru 4d": 37, "Ca 3d": 4, "the rest": 4}, "shares_within_0.3_eV_of_the_conduction_band_bottom_percent": {"Ru 4d": 60, "O 2p": 32, "Ca 3d": 4, "the rest": 3}, "shares_of_the_highest_filled_state_percent": {"O 2p": 59, "Ru 4d": 35, "Ca 3d": 2, "the rest": 3}, "shares_of_the_lowest_empty_state_percent": {"Ru 4d": 63, "O 2p": 27, "Ca 3d": 5, "the rest": 5}}, "structure": {"cell": {"a": 9.209, "c": 11.133}, "sites": [["Na", "6a", 0, 0, 0.25], ["Ca", "18e", 0.3557, 0, 0.25], ["Ru", "6b", 0, 0, 0], ["O", "36f", 0.0309, 0.1886, 0.3999]], "relaxed_in": "r²SCAN", "starting_structure": "a calculated one from the Materials Project"}, "ground_state": {"method": "r²SCAN", "program": "our DFT code", "energy_above_hull_meV_per_atom": 0, "magnetic_order": "antiferromagnetic"}, "notes_on_the_results": {"notes": ["The remaining notes are on the crystal's structure and ground state.", "Without a U, the gap in r²SCAN of a compound with moments on an open d shell can be several times too narrow.", "The ground state leaves out spin–orbit coupling, which is strong on Ru, and can change or remove the moments, and with them the order and any gap."]}, "run_times": {"this_property": ["Our DFT code, r²SCAN single point with density of states, 2 runs (22 atoms, 4×4×4 k-mesh, 9×9×9 k-mesh for the density of states, spin-polarised): 40 to 51 s each on 16 vCPUs (AMD EPYC).", "Of these, the runs added for the analysis of the shells (methods run: r²SCAN) used 11 vCPU-minutes.", "Of these, the runs added for the analysis of the band edges (methods run: r²SCAN) used 14 vCPU-minutes.", "A calculation may also rest on runs that weren't added for it."]}}